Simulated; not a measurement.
{"formula": "CaAs2O6", "space_group": "P-31m", "property": "point defect", "of": {"defect": "Mo on As's site"}, "method": {"name": "DD-RSH-CAM supercell at one k-point, with the atoms held where r²SCAN left them after a search in PBEsol, and corrected for its size", "program": "VASP 6.6.1, with our DFT code for the band gap and the permittivities, and pydefect 0.10.1 for the correction", "known_error": "Seventeen donors' levels were 0.19 eV from measured ones on average, but the six deeper than 0.1 eV were 0.4 off and the worst 1.7."}, "notes": ["Charges from +1 to −3 were calculated, in a supercell of 72 atoms whose images lie 9.7 Å apart. There, at one mean-value k-point, away from Γ, VASP relaxed 16 defect structures with PBEsol, and then, with r²SCAN, the best at each charge that the defect held. A relaxation stops, often at its first step in the second functional, once it is predicted to gain under 4 meV more in the first or 8 meV in the second, and that gain is counted. One that runs out of steps may have up to 50 meV left. The size correction (after Kumagai and Oba) uses a static permittivity of 7.0 to 11.1 by axis.", "Where Mo has a partly filled d or f shell, its levels are less sure, since its structures and spins are r²SCAN's, and a hybrid too can misplace such a shell.", "Each charge's spin was chosen in PBEsol, at a k-point that splits degenerate levels, so a higher one may be the true one. Only the nearest neighbours are listed, so longer bonds may be left out.", "In our tests on nine oxides of Zn, Cd or main-group metals, DD-RSH-CAM's gap was always wider than the measured one, by 0.7 eV on average. So this gap may be too wide, and levels may lie nearer one edge or both than is given.", "The remaining notes are on the crystal's structure and ground state.", "The gap in r²SCAN is typically 20 to 30% too narrow, by our tests."], "values": {"host_band_gap_eV": 7.68, "stable_charges": [1, 0, -1], "transition_levels": [{"charges": "+1/0", "above_valence_band_eV": 3.6, "below_conduction_band_eV": 4.07}, {"charges": "0/-1", "above_valence_band_eV": 5.44, "below_conduction_band_eV": 2.24}]}, "structure": {"cell": {"a": 4.841, "c": 5.098}, "sites": [["Ca", "1a", 0, 0, 0], ["As", "2d", "1/3", "2/3", 0.5], ["O", "6k", 0.3769, 0, 0.2981]], "relaxed_in": "r²SCAN", "starting_structure": "a calculated one from the Materials Project"}, "ground_state": {"method": "r²SCAN", "program": "our DFT code", "energy_above_hull_meV_per_atom": 0, "magnetic_order": "none"}, "notes_on_the_results": {"notes": ["VASP then ran DD-RSH-CAM on five of the defect's structures and on the perfect cell, with the atoms held. Those are the states that were stable in r²SCAN or might become so, and the hybrid hasn't tested any other charge. The valence-band top is the perfect cell's highest level, moved by r²SCAN's step from its k-point to the true top, and the gap of 7.7 eV is DD-RSH-CAM's by our DFT code. DD-RSH-CAM's share of exact exchange falls from 100% at short range to 30% at long range, which is the inverse of the crystal's electronic permittivity, and is half way between at 0.3 Å.", "As the Fermi level rises through the gap, the defect's charge goes from +1 to 0, then −1. (+1/0) lies 3.60 eV above the valence-band top and 4.07 eV below the conduction-band bottom. (0/−1) lies 5.44 eV above the valence-band top and 2.24 eV below the conduction-band bottom.", "Counting from the valence-band top, the study from r²SCAN's energies, in HSE06's gap of 5.7 eV, has (+1/0) at 3.07 eV; (0/−1) at 4.67 eV. That puts (+1/0) 2.64 eV and (0/−1) 1.04 eV below HSE06's conduction-band bottom.", "At a charge of +1, it has 6 O at 1.91 Å, where As had 6 O at 1.84 Å. At a charge of 0, with one unpaired electron and 92% of the atoms' spin on one Mo, it has 6 O at 1.95 Å, where As had 6 O at 1.84 Å. At a charge of −1, with two unpaired electrons and 92% of the atoms' spin on one Mo, it has 6 O at 1.97 to 2.06 Å, where As had 6 O at 1.84 Å."]}, "run_times": {"this_property": ["Our DFT code, r²SCAN DFPT permittivity and Born charges with their ground state (9 atoms, 5×5×5 k-mesh, further k-points of its own for the field's response): 15 s on 4 vCPUs (AMD EPYC).", "Our DFT code, RPA@r²SCAN dielectric matrix at one q-point with its ground state (9 atoms, 2×2×2 k-mesh, 929 empty bands, 150 eV screening cutoff): 19 s on 16 vCPUs (AMD EPYC).", "Our DFT code, DD-RSH-CAM single point (9 atoms, 4×4×4 k-mesh): 12 s on 16 vCPUs (AMD EPYC).", "Our DFT code, DD-RSH-CAM's screened stand-in single point with band energies (9 atoms, 4×4×4 k-mesh, bands at 4 k-points): 24 s on 16 vCPUs (AMD EPYC).", "Our DFT code, r²SCAN single point (9 atoms, 5×5×5 k-mesh): 6 s on 4 vCPUs (AMD EPYC).", "Our DFT code, HSE06 single point with band energies (9 atoms, 4×4×4 k-mesh, bands at 4 k-points): 21 s on 16 vCPUs (AMD EPYC).", "Our DFT code, r²SCAN single point with band energies (9 atoms, 6×6×6 k-mesh, bands at 4 k-points): 7 s on 4 vCPUs (AMD EPYC).", "Our DFT code, r²SCAN DFPT Γ-point phonons, permittivity and Born charges with their ground state (9 atoms, 5×5×5 k-mesh, further k-points of its own for the field's response): 11 s on 16 vCPUs (AMD EPYC).", "pydefect, finite-size charge corrections, 22 runs: 2 to 3 s each on 4 vCPUs, summing to 54 s.", "Its runs, timed or not, include those on the perfect crystal, and the semilocal search for the defect's structures."]}}